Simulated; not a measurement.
{"material": "amorphous Mg₀.₉Nb₀.₁O₁.₁₅ on GaN", "family": "amorphous insulators on GaN and silicon carbide", "design": {"channel": "GaN", "host": "Mg", "guest": "Nb", "share": 0.1, "nitrogen": 0}, "what": "one cell of amorphous Mg₀.₉Nb₀.₁O₁.₁₅", "formula": "Mg52Nb6O67", "method": "Quenched from the melt with the learned potential PET-MAD, which also gave the vibrations, and relaxed with its cell in r²SCAN (our DFT code). The gap with vibrations is from one snapshot, so its difference from the gap at rest is noisy. A gap is at Γ. It passes over one filled level for every 20 anions, and up to as many empty ones that are spread over fewer than ten atoms. The optical permittivity is from r²SCAN in VASP.", "check_against_measurements": {"summary": "Barriers for holes were compared with 18 photoemission values from three groups, mostly of simple oxides on GaN. A change of insulator within one group's values was 0.63 eV off, against 1.03 eV for predicting no change, but among the metal oxides alone it was hardly better than predicting no change. Barriers for electrons failed the same check (1.6 eV off, no better than no change), and oxynitrides, the interface's own dipole and the other properties are unchecked.", "properties": {"barrier for holes": {"bar": "missed, with an error in a change of 0.63 eV, where 0.5 was allowed and predicting no change gives 1.03", "least_change_taken_as_resolved": "0.65 eV"}}, "failed": {"barrier for electrons": "an error in a change of 1.63 eV, against a bar of 0.50 and 1.60 for predicting no change"}}, "known_limit": "Against 12 measured cases on GaN and SiC, ten of this method's conduction edges were within about 0.8 eV, as often high as low. MgO's was about 3 eV too low, and that of an oxide of Al and Ti 1.5 eV too high. So a change in the barrier for electrons between insulators was no better than predicting none.", "caveats": ["By our own rule, a cell is partly crystallised if its cations' strongest Bragg peak is over half a perfect crystal's. Glassy ones have 0.15 to 0.4 of it, and some lie between.", "The hybrid's gaps of these glasses can miss those of real films by about 2 eV either way. Silica's is 9.9 eV against a measured 8.9 (Afanas'ev and Stesmans, 2000), and MgO's barriers on GaN are 2.3 eV for holes and 0.1 for electrons, against a measured 1.2 and 2.8 (Supardan and colleagues, 2019)."], "quench_ps": 14.4, "partly_crystallised": false, "density_g_cm3": 3.328, "optical_permittivity_zz": 3.161, "gap_ev": {"r2scan": 3.93, "hse06": 4.837, "dielectric_dependent_pbe0": 6.219, "dielectric_dependent_pbe0_with_vibrations": 5.878}, "cations": {"Mg": {"anions_around": 4.75, "median_bond_angstrom": 2.029}, "Nb": {"anions_around": 5.667, "median_bond_angstrom": 1.981}}, "largest_force_left_ev_angstrom": 0.074, "structure_from_learned_potential": {"lattice_angstrom": [[11.321, 0.0, 0.0], [0.0, 11.321, 0.0], [0.0, 0.0, 11.321]], "sites_fractional": [["Mg", 0.873, 0.8982, 0.7981], ["O", 0.8973, 0.6873, 0.5117], ["O", 0.8597, 0.1992, 0.5782], ["O", 0.5286, 0.459, 0.7425], ["Mg", 0.5451, 0.2759, 0.4592], ["O", 0.4, 0.8951, 0.5965], ["O", 0.9886, 0.7512, 0.8269], ["Mg", 0.2235, 0.6764, 0.5785], ["Mg", 0.1649, 0.1178, 0.7925], ["Mg", 0.9068, 0.6594, 0.6974], ["Mg", 0.2594, 0.2436, 0.5531], ["O", 0.2247, 0.8041, 0.2069], ["O", 0.3479, 0.0169, 0.9164], ["Mg", 0.1486, 0.244, 0.1242], ["O", 0.9893, 0.4943, 0.9198], ["Mg", 0.9146, 0.1367, 0.7321], ["O", 0.4531, 0.6876, 0.291], ["O", 0.8026, 0.5122, 0.7026], ["O", 0.2905, 0.477, 0.2541], ["O", 0.7759, 0.0318, 0.7447], ["O", 0.1142, 0.8164, 0.6102], ["Mg", 0.0008, 0.8587, 0.4866], ["O", 0.1134, 0.6563, 0.0154], ["Mg", 0.4896, 0.7494, 0.5949], ["O", 0.72, 0.7816, 0.3417], ["Mg", 0.741, 0.0475, 0.5775], ["Nb", 0.4778, 0.9453, 0.0076], ["O", 0.8832, 0.13, 0.0367], ["Mg", 0.7004, 0.4354, 0.1803], ["O", 0.121, 0.2467, 0.6869], ["Mg", 0.773, 0.2434, 0.9413], ["Mg", 0.464, 0.6701, 0.1174], ["O", 0.8422, 0.9279, 0.4953], ["Mg", 0.6467, 0.5891, 0.7343], ["Mg", 0.1372, 0.4356, 0.3256], ["O", 0.5268, 0.7152, 0.7575], ["Mg", 0.6072, 0.1615, 0.1575], ["Mg", 0.0108, 0.2918, 0.5545], ["Nb", 0.497, 0.292, 0.7403], ["O", 0.878, 0.6726, 0.1092], ["Mg", 0.7617, 0.9985, 0.0495], ["Mg", 0.8954, 0.2118, 0.1859], ["Mg", 0.6131, 0.6219, 0.3194], ["O", 0.7661, 0.5367, 0.3245], ["O", 0.4336, 0.2282, 0.3226], ["Mg", 0.8236, 0.4849, 0.8807], ["O", 0.0145, 0.5646, 0.2746], ["Mg", 0.3516, 0.0808, 0.2825], ["O", 0.1736, 0.5826, 0.4374], ["Mg", 0.0248, 0.0587, 0.9756], ["O", 0.0243, 0.3415, 0.1956], ["Nb", 0.1157, 0.5985, 0.8486], ["O", 0.7977, 0.8573, 0.9529], ["O", 0.6359, 0.1285, 0.4649], ["Mg", 0.3396, 0.1676, 0.9962], ["O", 0.4975, 0.1197, 0.7014], ["Mg", 0.0908, 0.1409, 0.3662], ["O", 0.5481, 0.347, 0.1359], ["Mg", 0.6316, 0.0839, 0.8169], ["O", 0.4613, 0.9543, 0.3336], ["O", 0.7709, 0.3006, 0.2638], ["O", 0.1437, 0.193, 0.952], ["Mg", 0.6613, 0.7947, 0.8354], ["O", 0.9254, 0.4226, 0.4811], ["Mg", 0.9588, 0.7787, 0.0005], ["O", 0.3153, 0.087, 0.481], ["Mg", 0.1064, 0.9314, 0.2091], ["Mg", 0.4055, 0.9783, 0.7515], ["O", 0.6564, 0.3773, 0.5454], ["O", 0.2341, 0.9893, 0.7107], ["Mg", 0.5961, 0.5005, 0.9856], ["O", 0.4172, 0.3175, 0.5848], ["O", 0.1415, 0.2927, 0.4351], ["O", 0.3865, 0.6157, 0.5544], ["O", 0.6192, 0.5916, 0.1394], ["O", 0.2351, 0.7234, 0.8222], ["O", 0.3106, 0.3056, 0.1022], ["O", 0.5932, 0.8473, 0.0945], ["O", 0.6561, 0.2622, 0.7921], ["O", 0.3872, 0.7979, 0.01], ["O", 0.641, 0.1094, 0.9907], ["Mg", 0.8533, 0.9656, 0.3202], ["Mg", 0.0207, 0.56, 0.5099], ["O", 0.2472, 0.8105, 0.4387], ["Mg", 0.0622, 0.3376, 0.8433], ["Mg", 0.352, 0.5776, 0.3873], ["Mg", 0.4959, 0.0159, 0.498], ["O", 0.4287, 0.5545, 0.985], ["O", 0.3982, 0.2807, 0.8716], ["O", 0.4941, 0.4531, 0.3697], ["Mg", 0.9006, 0.4256, 0.3088], ["Mg", 0.7736, 0.3329, 0.6746], ["O", 0.743, 0.4009, 0.0088], ["O", 0.6382, 0.6395, 0.5327], ["O", 0.7756, 0.7774, 0.6972], ["O", 0.0949, 0.0093, 0.4767], ["O", 0.697, 0.6233, 0.9009], ["Nb", 0.236, 0.9441, 0.5427], ["O", 0.4445, 0.0727, 0.1193], ["Nb", 0.7415, 0.7861, 0.5215], ["Nb", 0.4181, 0.3664, 0.2368], ["Mg", 0.7887, 0.2091, 0.4129], ["Mg", 0.1204, 0.8635, 0.7742], ["O", 0.6201, 0.8915, 0.551], ["O", 0.8933, 0.2893, 0.8143], ["Mg", 0.7222, 0.71, 0.0543], ["O", 0.0737, 0.9072, 0.0388], ["Mg", 0.3581, 0.8229, 0.3113], ["O", 0.9878, 0.835, 0.3086], ["Mg", 0.4007, 0.6774, 0.8638], ["Mg", 0.8722, 0.682, 0.2838], ["Mg", 0.7669, 0.5061, 0.5035], ["Mg", 0.3329, 0.4165, 0.9627], ["O", 0.2062, 0.4604, 0.8575], ["O", 0.0156, 0.0126, 0.8071], ["O", 0.0707, 0.5797, 0.6808], ["O", 0.9251, 0.1222, 0.3283], ["O", 0.1805, 0.0948, 0.2233], ["Mg", 0.5022, 0.4843, 0.5621], ["O", 0.72, 0.0237, 0.2184], ["Mg", 0.1257, 0.7034, 0.3104], ["O", 0.5516, 0.931, 0.8565], ["Mg", 0.0008, 0.5458, 0.0965], ["Mg", 0.609, 0.9004, 0.2648], ["Mg", 0.2136, 0.7945, 0.0368]]}, "structure_after_r2scan": {"lattice_angstrom": [[11.39, -0.061, 0.011], [-0.061, 11.178, 0.033], [0.011, 0.033, 11.341]], "sites_fractional": [["Mg", 0.8728, 0.8966, 0.7997], ["O", 0.8954, 0.6873, 0.5129], ["O", 0.8596, 0.1983, 0.5775], ["O", 0.5282, 0.4574, 0.7397], ["Mg", 0.5464, 0.2764, 0.4571], ["O", 0.3974, 0.8935, 0.5971], ["O", 0.989, 0.7504, 0.8265], ["Mg", 0.2264, 0.6717, 0.5874], ["Mg", 0.1653, 0.1184, 0.7927], ["Mg", 0.906, 0.6578, 0.6975], ["Mg", 0.2587, 0.2442, 0.5508], ["O", 0.2233, 0.8095, 0.2087], ["O", 0.3472, 0.0154, 0.9162], ["Mg", 0.15, 0.2484, 0.1247], ["O", 0.9891, 0.4941, 0.921], ["Mg", 0.9164, 0.1363, 0.7306], ["O", 0.4559, 0.6922, 0.2895], ["O", 0.8012, 0.5109, 0.7034], ["O", 0.2921, 0.4772, 0.2575], ["O", 0.7759, 0.0315, 0.7473], ["O", 0.1134, 0.8138, 0.6074], ["Mg", 0.9986, 0.8641, 0.4885], ["O", 0.1162, 0.659, 0.012], ["Mg", 0.4904, 0.7498, 0.5963], ["O", 0.7229, 0.7842, 0.3428], ["Mg", 0.7389, 0.0485, 0.5803], ["Nb", 0.4784, 0.9477, 0.0059], ["O", 0.8793, 0.129, 0.0351], ["Mg", 0.7028, 0.4351, 0.1816], ["O", 0.1185, 0.247, 0.6876], ["Mg", 0.7726, 0.2411, 0.9391], ["Mg", 0.4713, 0.6766, 0.1146], ["O", 0.8405, 0.9306, 0.497], ["Mg", 0.647, 0.5875, 0.7355], ["Mg", 0.1385, 0.4396, 0.3285], ["O", 0.5277, 0.7133, 0.7575], ["Mg", 0.6026, 0.1589, 0.1558], ["Mg", 0.011, 0.293, 0.5554], ["Nb", 0.4956, 0.2901, 0.7381], ["O", 0.8803, 0.6698, 0.11], ["Mg", 0.7597, 0.9962, 0.0501], ["Mg", 0.8947, 0.2139, 0.1828], ["Mg", 0.6129, 0.6193, 0.3202], ["O", 0.768, 0.5384, 0.3251], ["O", 0.4324, 0.2323, 0.3221], ["Mg", 0.8243, 0.4826, 0.8815], ["O", 0.0171, 0.5689, 0.2785], ["Mg", 0.3505, 0.0831, 0.2855], ["O", 0.1752, 0.5835, 0.4416], ["Mg", 0.0216, 0.06, 0.9751], ["O", 0.0249, 0.3473, 0.191], ["Nb", 0.1154, 0.5971, 0.8478], ["O", 0.7979, 0.8551, 0.9545], ["O", 0.637, 0.1285, 0.4638], ["Mg", 0.3358, 0.1665, 0.9976], ["O", 0.4993, 0.1159, 0.6965], ["Mg", 0.0888, 0.1421, 0.3661], ["O", 0.5499, 0.3453, 0.1341], ["Mg", 0.6299, 0.0815, 0.815], ["O", 0.4624, 0.9574, 0.3345], ["O", 0.7747, 0.3021, 0.2654], ["O", 0.1427, 0.1933, 0.9534], ["Mg", 0.6607, 0.794, 0.8359], ["O", 0.9259, 0.4229, 0.4812], ["Mg", 0.9607, 0.7771, 0.0004], ["O", 0.3165, 0.0878, 0.4794], ["Mg", 0.1041, 0.9351, 0.2097], ["Mg", 0.4038, 0.9758, 0.7514], ["O", 0.6564, 0.3766, 0.5458], ["O", 0.2335, 0.9892, 0.7107], ["Mg", 0.5969, 0.4958, 0.9888], ["O", 0.4174, 0.3169, 0.5829], ["O", 0.1402, 0.2942, 0.4352], ["O", 0.3883, 0.615, 0.5537], ["O", 0.6205, 0.5896, 0.1407], ["O", 0.238, 0.7174, 0.8075], ["O", 0.3124, 0.3082, 0.1012], ["O", 0.5877, 0.8424, 0.0946], ["O", 0.6536, 0.2609, 0.7933], ["O", 0.3848, 0.7975, 0.0075], ["O", 0.6349, 0.1012, 0.9904], ["Mg", 0.8481, 0.963, 0.3203], ["Mg", 0.0205, 0.5628, 0.5107], ["O", 0.2472, 0.8127, 0.4362], ["Mg", 0.0606, 0.3367, 0.8437], ["Mg", 0.3533, 0.5809, 0.388], ["Mg", 0.496, 0.016, 0.4995], ["O", 0.4322, 0.5537, 0.9851], ["O", 0.3954, 0.2766, 0.8682], ["O", 0.499, 0.4576, 0.3665], ["Mg", 0.9018, 0.4281, 0.3099], ["Mg", 0.7726, 0.331, 0.6747], ["O", 0.7449, 0.3975, 0.0108], ["O", 0.6381, 0.6377, 0.5319], ["O", 0.7757, 0.7765, 0.6976], ["O", 0.0958, 0.0143, 0.4815], ["O", 0.6971, 0.6205, 0.9016], ["Nb", 0.2362, 0.9437, 0.5421], ["O", 0.4411, 0.0732, 0.1192], ["Nb", 0.7409, 0.7862, 0.5228], ["Nb", 0.421, 0.3708, 0.2348], ["Mg", 0.7906, 0.2073, 0.4115], ["Mg", 0.12, 0.862, 0.7706], ["O", 0.6189, 0.8903, 0.5526], ["O", 0.8922, 0.2886, 0.8138], ["Mg", 0.7257, 0.7064, 0.0539], ["O", 0.0719, 0.9094, 0.0409], ["Mg", 0.3584, 0.8261, 0.309], ["O", 0.9876, 0.8376, 0.3115], ["Mg", 0.4006, 0.6781, 0.8638], ["Mg", 0.8743, 0.6835, 0.2845], ["Mg", 0.7686, 0.5063, 0.5035], ["Mg", 0.3344, 0.4163, 0.9586], ["O", 0.2052, 0.4583, 0.8581], ["O", 0.0156, 0.0118, 0.8072], ["O", 0.0667, 0.5749, 0.6824], ["O", 0.9258, 0.1201, 0.3238], ["O", 0.181, 0.0989, 0.2249], ["Mg", 0.5057, 0.4861, 0.5601], ["O", 0.717, 0.0222, 0.217], ["Mg", 0.1272, 0.7093, 0.3172], ["O", 0.5492, 0.9287, 0.8547], ["Mg", 0.0052, 0.5439, 0.0989], ["Mg", 0.6061, 0.8964, 0.2653], ["Mg", 0.214, 0.7995, 0.0408]]}, "run_times": ["r²SCAN and HSE06 on the channel's crystal in our DFT code (4 atoms): 11 s on 16 vCPUs (Intel Xeon).", "melt, quench and vibrations of the glass with PET-MAD, 6 runs (125 atoms): 2,268 to 2,381 s each on 4 vCPUs (AMD EPYC).", "r²SCAN relaxation of the glass in our DFT code, 6 runs (125 atoms): 158 to 848 s each on 16 vCPUs (Intel Xeon).", "levels of the glass in our DFT code, once with HSE06 and twice with dielectric-dependent PBE0, 6 runs (125 atoms): 310 to 612 s each on 16 vCPUs (AMD EPYC, Intel Xeon).", "melt and quench of the insulator on the channel with PET-MAD, 10 runs (308 atoms): 789 to 1,964 s each on 16 vCPUs (AMD EPYC, Intel Xeon).", "r²SCAN relaxation of the stack in our DFT code, 10 runs (398 atoms): 282 to 803 s each on 16 vCPUs (AMD EPYC, Intel Xeon)."]}